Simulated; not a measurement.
{"formula": "CaRhSb2", "space_group": "P4/nmm", "property": "Mössbauer parameters", "of": {"nucleus": "121Sb"}, "method": {"name": "r²SCAN", "program": "dft", "known_error": "In our tests its isomer shifts missed 16 measured ones by 0.5 mm/s on average, and its quadrupole couplings missed 83 measured ones of various elements, three of them Sb's, by 10% in the median."}, "notes": ["The parameters are for atoms at rest. Velocities are for the γ ray of 37.13 keV. The coupling is eQVzz, for the ground level's tabulated quadrupole moment Q of −543 mb (Stone, IAEA, INDC(NDS)-0833, 2021). A site's number counts its element's sites in the structure's order.", "The hyperfine field rests on the calculated magnetic order, leaves out its orbital and dipolar parts, and isn't given as a value. At Sb in Pd₂MnSb it was 15% too large (Phys. Rev. C 13, OSTI 7362589).", "The isomer shift is against InSb, from the density at the nucleus by a straight line that is fitted to the measured shifts of 16 sites. In our tests that line put InSb itself at +0.47 mm/s, and not at zero. How well it ranks similar crystals hasn't been tested.", "Spin–orbit coupling is left out, which can move the gradients at and beside Sb. In our tests it moved some heavy elements' by next to nothing, and Bi's in Bi₂Se₃ by over half.", "The gradients are those of the magnetic state, whose order, uneven filling of the orbitals or slight distortion can give a site a gradient or an asymmetry that the structure's symmetry forbids."], "caution": "Some of these results are doubtful; see the notes after them.", "values": {"sites": {"Sb1": {"isomer_shift_mm_per_s": -1.42, "quadrupole_coupling_mm_per_s": 17.53, "Vzz_1e21_V_per_m2": -40.0, "asymmetry": 0, "Vzz_axis": "along c", "contact_hyperfine_field_T": null}, "Sb2": {"isomer_shift_mm_per_s": 0.72, "quadrupole_coupling_mm_per_s": 0.33, "Vzz_1e21_V_per_m2": -0.76, "asymmetry": 0, "Vzz_axis": "along c", "contact_hyperfine_field_T": null}}, "mean_isomer_shift_mm_per_s": -0.35}, "structure": {"origin_choice": 2, "cell": {"a": 4.361, "c": 10.179}, "sites": [["Ca", "2c", 0.25, 0.25, 0.2534], ["Rh", "2a", 0.75, 0.25, 0], ["Sb", "2b", 0.75, 0.25, 0.5], ["Sb", "2c", 0.25, 0.25, 0.8578]], "relaxed_in": "r²SCAN", "starting_structure": "a calculated one from the Alexandria database"}, "ground_state": {"method": "r²SCAN", "program": "dft", "energy_above_hull_meV_per_atom": 71, "magnetic_order": "ferromagnetic", "kind_of_order_is_decided_in_this_method": false}, "notes_on_the_results": {"notes": ["At Sb1 the calculation gives a contact hyperfine field of −0.1 T, counted as positive along the crystal's net spin moment.", "At Sb2, a coarser mesh of k-points changes the quadrupole coupling by 0.04 mm/s.", "At Sb2 the calculation gives a contact hyperfine field of +1.1 T, counted as positive along the crystal's net spin moment.", "By Löwdin's projections, Sb1's valence shell holds 1.70 s and 3.48 p electrons, of which the p orbital along the axis of Vzz holds 1.48 electrons, and the two across it 1.00 each on average; Sb2's valence shell holds 1.59 s and 3.50 p electrons, of which the p orbital along the axis of Vzz holds 1.16 electrons, and the two across it 1.17 each on average. These counts move charge from anions to cations, so they compare only between sites with like neighbours, and to about 0.03 electron. In our tests such counts followed large changes of a gradient, but not always those of about 10%. In a few test crystals an s electron was worth about −19 mm/s of shift, and a p electron +1.", "The remaining notes are on the crystal's structure and ground state.", "The magnetic order is undecided, since the lowest states are too close to rank with confidence. DFT often gives a metal weak moments that the real one lacks, so this one's may not be real."]}, "run_times": {"this_property": ["r²SCAN single point with electric field gradients, 2 runs (8 atoms, spin-polarised): 32 s (968 k-points) and 49 s (2,028 k-points) on 16 vCPUs (AMD EPYC).", "r²SCAN single point (8 atoms, 512 k-points, spin-polarised): 78 s on 4 vCPUs (AMD EPYC).", "Together these used 27 vCPU-minutes."]}}